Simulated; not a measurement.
{"formula": "Ni4Rh3Ir4", "space_group": "Immm", "property": "orbital make-up of the electronic states", "method": {"name": "r²SCAN, with Löwdin's projections of the states", "program": "our DFT code", "known_error": "In our tests on 61 crystals, our DFT code and VASP agreed within 0.05 eV on a centre and 1 point on a share nine times in ten, but another choice of orbitals often changes a share by 10 to 60% of itself, and typically moves a centre by 0.1 eV, or by 0.3 for an early metal's d and 0.7 for a metal's p."}, "notes": ["Our DFT code projects the states on free atoms' orbitals, made orthogonal by Löwdin's method, and our own script averages over energy, so counts and shares are approximate.", "A shell's centre is the mean energy of the middle 80% of its filled states, over all its element's atoms, and its marks are the means around their 10% and 90% points. Its count includes its share of the bonds, so a formally empty shell has one too.", "Energies are from the Fermi level, and states are counted down to −12 eV. A shell may have gaps between its marks, so its centre is a mean and needn't be a level. Weight in a distant band can pull a mark far out, and the centre too.", "Densities of states are of both spins, and are converged to about 5%, except beside narrow peaks and in dips. Those at the Fermi level are averaged over about 0.1 eV, so beside a steep edge they take in its tail.", "The rest of the states lies in shells that aren't named, such as most elements' outer s, or in no orbital, as between the atoms. Most metals' empty p shells aren't projected on, so their neighbours' counts and shares take in part of that weight.", "These states are calculated without spin–orbit coupling, which would split Ir 5d."], "caution": "The crystal's structure or ground state is in some doubt; see the notes after the results.", "values": {"filled_shells": {"Ni 3d": {"electrons_per_atom": 8.8, "centre_eV": -1.97, "lower_mark_eV": -4.2, "upper_mark_eV": -0.6}, "Rh 4d": {"electrons_per_atom": 8.2, "centre_eV": -3.32, "lower_mark_eV": -5.9, "upper_mark_eV": -0.7}, "Ir 5d": {"electrons_per_atom": 7.9, "centre_eV": -3.96, "lower_mark_eV": -6.5, "upper_mark_eV": -0.9}}, "states_at_the_fermi_level_per_eV_per_atom": 1.08, "mean_states_per_eV_per_atom_in_ranges_from_the_fermi_level": {"−1.5 to 0 eV": 1.47, "−0.3 to 0 eV": 1.11, "0 to 0.3 eV": 1.26, "0 to 1.5 eV": 0.91}, "shares_at_the_fermi_level_percent": {"Ir 5d": 34, "Ni 3d": 34, "Rh 4d": 27, "the rest": 5}, "states_at_the_fermi_level_per_eV_per_atom_of_its_element": {"Ni 3d": 1.0, "Rh 4d": 1.08, "Ir 5d": 1.02}}, "structure": {"cell": {"a": 2.682, "b": 3.655, "c": 28.789}, "sites": [["Ni", "4i", 0, 0, 0.1824], ["Ni", "4i", 0, 0, 0.4546], ["Rh", "2a", 0, 0, 0], ["Rh", "4i", 0, 0, 0.3637], ["Ir", "4i", 0, 0, 0.0894], ["Ir", "4i", 0, 0, 0.2734]], "relaxed_in": "r²SCAN", "starting_structure": "a calculated one from the Alexandria database"}, "ground_state": {"method": "r²SCAN", "program": "our DFT code", "energy_above_hull_meV_per_atom": 35, "magnetic_order": "antiferromagnetic", "kind_of_order_is_decided_in_this_method": false}, "notes_on_the_results": {"notes": ["Within 1.5 eV of the Fermi level the density of states, per eV and atom and averaged over about 0.1 eV, is highest (1.85) at −1.45 eV. Within 1.5 eV of the Fermi level it is lowest (0.30) at the upper end of that range.", "The remaining notes are on the crystal's structure and ground state.", "The magnetic order is undecided, since the lowest states are too close to rank with confidence. DFT often gives a metal weak moments that the real one lacks, so this one's may not be real."]}, "run_times": {"this_property": ["Our DFT code, r²SCAN single point with density of states (22 atoms, 390 k-points, 1,296-point k-mesh for the density of states, spin-polarised): 5.1 min on 16 vCPUs (AMD EPYC)."]}}